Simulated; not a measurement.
{"formula": "KIn2I3", "space_group": "I4/mmm", "property": "Bader charges", "method": {"name": "r²SCAN+rVV10, with Bader's analysis of the density", "program": "our DFT code", "known_error": "In our tests on over 100 crystals, our DFT code's and VASP's mean charges of an element differed by 0.01 e in the median, and by about 0.3 e at most, in perchlorates, where our DFT code's match a calculation with all the electrons."}, "notes": ["Sites are numbered by element in the order of the structure's list, and are given only where an element's atoms differ by 0.05 e or more.", "A Bader charge is not an oxidation state: in a salt it's usually smaller, and in an alloy it also counts how the atoms share the space.", "Our own script averages the atoms' charges, and gives any maximum of the density on a bond between two like atoms of a non-metal or metalloid to those atoms.", "The values leave out spin–orbit coupling.", "The remaining notes are on the crystal's structure and ground state.", "The gap of a halide in r²SCAN+rVV10 is typically 25 to 35% too narrow, by our tests."], "structure": {"cell": {"a": 4.893, "c": 20.828}, "sites": [["K", "2a", 0, 0, 0], ["In", "4e", 0, 0, 0.3335], ["I", "2b", 0, 0, 0.5], ["I", "4e", 0, 0, 0.167]], "relaxed_in": "r²SCAN+rVV10", "starting_structure": "a calculated one from the Alexandria database"}, "values": {"mean_charges_e": {"K": 0.82, "In": 0.63, "I": -0.69}, "charges_of_unlike_sites_e": {"I1": -0.75, "I2": -0.66}, "mean_basin_volumes_Å3": {"K": 22.4, "In": 32.7, "I": 53.8}}, "ground_state": {"method": "r²SCAN+rVV10", "program": "our DFT code", "energy_above_hull_meV_per_atom": 44, "magnetic_order": "none"}, "run_times": {"this_property": ["Our DFT code, r²SCAN+rVV10 single point with Bader charges (6 atoms, 243 k-points): 24 s on 4 vCPUs (Intel Xeon)."]}}